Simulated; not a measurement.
{"formula": "Ba3AgU2S9", "space_group": "P3m1", "property": "magnetic ground state among collinear orders", "method": {"name": "r²SCAN+rVV10", "program": "dft", "known_error": "On compounds of Ce, Yb and the actinides in our tests, it told rightly whether a magnet has a net moment or is an antiferromagnet in 29 of 41, and gave moments to 30 of 43 that have no magnetic order. Its competing phases and elements may have used any of our builds. Put on one zero, their energies agreed within 0.13 meV per atom in nine of ten, but about one magnetic run in fifty ended in another state."}, "notes": ["The moments are spins alone, and a site's is that within a sphere whose radius is about 0.4 of its atom's shortest bond.", "A label such as U2 counts that element's sites, in the structure's order.", "A partly filled 5f shell has several states in r²SCAN, and a calculation can end in one that is up to 0.1 eV per atom above the lowest, with another gap and another ranking of the magnetic orders. An order of the 5f electrons can distort a crystal far more here than it really does: in our tests it strained a cubic one by 3.5%.", "The moments on uranium are the spins alone, without the orbital moment, which opposes the spin and is usually as large or larger. The real moments on uranium, and their order, may be quite different, or they may vanish.", "r²SCAN puts the filled 5f levels of uranium too high and the empty ones too low, so the real gap may be much wider than r²SCAN's.", "The nearest spins form triangles, whose three spins can't all be opposed. So a non-collinear order, which this search leaves out, may be lower."], "caution": "Some of these results are doubtful; see the notes after them.", "structure": {"cell": {"a": 7.197, "c": 8.921}, "sites": [["Ag", "1a", 0, 0, 0], ["Ba", "1a", 0, 0, 0.4772], ["Ba", "1b", "1/3", "2/3", 0.1526], ["Ba", "1c", "2/3", "1/3", 0.8604], ["U", "1b", "1/3", "2/3", 0.6796], ["U", "1c", "2/3", "1/3", 0.3286], ["S", "3d", 0.169, 0.831, 0.8335], ["S", "3d", 0.4986, 0.5014, 0.5065], ["S", "3d", 0.8335, 0.1665, 0.1717]], "relaxed_in": "r²SCAN+rVV10", "starting_structure": "a calculated one from the Alexandria database"}, "values": {"magnetic_order": "antiferromagnetic", "kind_of_order_is_decided_in_this_method": true, "net_moment_μB_per_formula_unit": 0.0, "site_moments_μB": {"U2": [1.17, -1.17], "S3": [0.04, -0.04]}, "list_of_orders": [{"order": "the ground state's order (spins opposed in 2/3 of the U2–U2 pairs at 7.20 Å and all at 8.92 Å)", "energy_meV_per_magnetic_atom": -4.0}, {"order": "spins opposed in 2/3 of the U2–U2 pairs at 7.20 Å and none at 8.92 Å", "energy_meV_per_magnetic_atom": -3.4}, {"order": "parallel spins", "energy_meV_per_magnetic_atom": 0}, {"order": "spins opposed in none of the U2–U2 pairs at 7.20 Å and all at 8.92 Å", "energy_meV_per_magnetic_atom": 1.6}]}, "ground_state": {"method": "r²SCAN+rVV10", "program": "dft", "energy_above_hull_meV_per_atom": null}, "notes_on_the_results": {"notes": ["By their coarse meshes of k-points, the list's energies can be several meV off.", "The crystal's relaxation began in space group P-3m1 with 15 atoms in the primitive cell, and didn't keep that symmetry.", "Spins are opposed in 2/3 of the U2–U2 pairs at 7.20 Å and in all at 8.92 Å. The spins form alternating (101) layers, 5.1 Å apart. With its spins parallel, the net moment is 1.00 μB per formula unit, which counts the spin outside the spheres too.", "This is the lowest state found from five collinear starts. The list's distances and energies, per magnetic atom, are from rougher runs with fewer k-points, on the structure relaxed from parallel spins. With the full k-points, and relaxed only where that promised a gain, this state lies 4.1 meV per magnetic atom below parallel spins. Relaxing this order promised next to no gain, so its structure is the one to which the parallel start relaxed. The list leaves out the state without moments, which lies at +547. The atoms that count as magnetic here are half of the U.", "The f electrons can settle in several states here, and a plain start needn't reach the lowest. So after a first relaxation and search of the magnetic orders, the DFT code searched for it, on coarse settings and with no symmetry imposed. The r²SCAN+rVV10 structure and order were then found again, starting from that search's orbitals. A lower state may still exist, as in a larger cell. The starts and orders that this record tells of are the second search's. Each search of the orbitals was also tried with a negligible U, of 10⁻⁶ eV, which can change where it ends. The crystal isn't compared with competing phases, since their orbitals weren't searched in that way. The ground state wasn't run with spin–orbit coupling, since such a run can't be started from chosen orbitals here."]}}